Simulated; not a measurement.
{"formula": "Ti6Mn5Ru", "space_group": "Immm", "property": "magnetocrystalline anisotropy and orbital moments", "method": {"name": "r²SCAN with spin–orbit coupling, in the projected form, by second variation, summed by tetrahedra, without the spins' canting", "program": "dft", "known_error": "On 20 ferromagnetic metals in our tests, given their measured structures and orders, it had the measured easy direction for 16 and the anisotropy constant within a factor of two for 10, but another order can reverse its sign. r²SCAN has no unique form for spins that can tilt. On 60 random magnets with small cells, in the DFT code but with smearing, older PAW data and coarser k-meshes, the spin–orbit part in its multicollinear form, which we trust less, differed from the projected form's by a median of 21%, and had the other sign for 6."}, "notes": ["The anisotropy is for 0 K, and includes the dipolar energy. We haven't tested the orbital moments against measurements.", "An element's sites are numbered as they come in the structure.", "The remaining notes are on the crystal's structure and ground state.", "r²SCAN can give a metal moments that are too large, or that the real one lacks, and can choose the wrong order."], "caution": "Some of these results are doubtful; see the notes after them.", "structure": {"cell": {"a": 4.275, "b": 6.084, "c": 12.891}, "sites": [["Ti", "4g", 0, 0.2499, 0], ["Ti", "8l", 0, 0.2499, 0.3335], ["Mn", "2b", 0, 0.5, 0.5], ["Mn", "4i", 0, 0, 0.1663], ["Mn", "4j", 0.5, 0, 0.3293], ["Ru", "2c", 0.5, 0.5, 0]], "relaxed_in": "r²SCAN", "starting_structure": "a calculated one from the Alexandria database"}, "values": {"anisotropy_constant_MJ_per_m3": 0.028, "anisotropy_energy_meV_per_magnetic_atom": 0.0058, "easy_axis": "a", "hard_axis": "c", "direction_is_clear_of_the_k_point_error": false, "spin_magnetisation_T": 0.31, "orbital_moments_μB": {"spins along a": {"Ti1": -0.011, "Ti2": -0.012, "Mn1": 0.015, "Mn2": 0.009, "Mn3": 0.013, "Ru": 0.013}, "spins along b": {"Ti1": -0.01, "Ti2": -0.011, "Mn1": 0.011, "Mn2": 0.009, "Mn3": 0.013, "Ru": 0.012}}}, "ground_state": {"method": "r²SCAN", "program": "dft", "energy_above_hull_meV_per_atom": 3, "magnetic_order": "ferrimagnetic"}, "notes_on_the_results": {"notes": ["Spin–orbit coupling is added to the collinear state by second variation. In r²SCAN the spin moments within atomic spheres are Ti1 −0.72, Ti2 −0.78, Mn1 2.02, Mn2 2.26, Mn3 2.02, Ru 0.25 μB. The magnetic atoms are taken to be those of Mn1, Mn2 and Mn3.", "The easiest direction comes out as a. Spins along b cost 0.0058 meV per magnetic atom more, and along c, the hardest, 0.0072. The barrier between the first two is K = 0.0279 MJ/m³, to within about 0.0146 from the k-points and how they are summed. K is too near its error, so which direction is easier isn't settled.", "In meV per magnetic atom, the energy along b less that along a is made of +0.0018 from spin–orbit coupling in second variation with smearing, +0.0023 from removing the smearing and +0.0018 from the dipolar fields between the atoms (without a sample's shape). Half the change in each element's spin–orbit energy is Ti +0.0019, Mn +0.0013, Ru −0.0013. That splits what two elements cause together equally between them, and would add up to the first part if second order were exact. The shares leave out what removing the smearing adds, so they are at best a rough guide to which element causes the anisotropy.", "Orbital moments are means over a site's atoms, projected on orthogonalised (Löwdin) atomic orbitals, in second variation, and positive where parallel to the atom's spin.", "The anisotropy field 2|K|/M would be 0.230 T and the hardness 0.61, but no field, magnetic hardness or energy product is given as a value, since K's sign isn't settled.", "The dipolar part is summed over the spin density of the run without spin–orbit coupling. It leaves out each atom's field on itself, taking an atom to be all the points that lie nearest to it. With touching spheres as the atoms, it would be +0.0020 meV per magnetic atom, in place of +0.0018.", "In its projected form, r²SCAN sees the spin density only along the direction that is being tested, so a tilt of the spins away from that direction has no exchange field. Symmetry lets the spins cant when they lie along some of these directions. The projected form leaves out the energy of that canting, which can exceed the whole anisotropy, and reverse its sign.", "The finest k-mesh has 1,944 points. The directions' energies are summed on it by tetrahedra, which have no smearing but converge more slowly with the k-mesh. The density, the spin and orbital moments and the elements' shares have a Gaussian smearing of 0.1 eV. The PAW data and the cutoff, of 528 eV, are the defaults of the DFT code."]}, "run_times": {"this_property": ["r²SCAN single point (12 atoms, 243 k-points, spin-polarised): 28 s on 4 vCPUs (Intel Xeon).", "NumPy and SciPy, dipolar sum over the spin density: 5 s on 4 vCPUs (Intel Xeon).", "r²SCAN single point with force-theorem magnetic anisotropy, continued from the converged state (12 atoms, 243 k-points, 1,944-point k-mesh for the non-self-consistent bands, spin-polarised): 5.8 min on 4 vCPUs (Intel Xeon).", "Together these used 25 vCPU-minutes."]}}